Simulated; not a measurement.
{"material": "amorphous SiO₂/largely crystalline HfO₂ with an oxide layer of 75% Sn and 25% Lu", "family": "dipole layers between amorphous silica and largely crystalline hafnia", "design": {"dopant": "Lu", "codopant": "Sn", "share": 75}, "added_cations_1e14_per_cm2": {"Lu": 1.81, "Sn": 5.44}, "method": "Learned potentials made this structure. NEP89 quenched the two films, and PET-MAD relaxed them, and then, with every mass set to 25 u, melted the middle of the stack at 5000 K, held it at 3200 K for 4.5 ps, cooled it to 1400 K in 9 ps and then to 100 K, and relaxed it. r²SCAN at 500 eV (PAW, Γ point, dipole correction) then relaxed it for up to 12 steps, towards 0.12 eV/Å. Atoms tagged 0 stayed where the potentials put them, and those tagged 2 moved as one body. The undoped stacks' and crystalline oxides' values were calculated beforehand in the DFT code, with the same PAW files. A threshold shift is the vacuum step of a blank, which is the same stack with a layer of HfO₂, less this stack's.", "check_against_measurements": "This method missed its check: for six elements, differences between mean shifts were 0.32 V off, where 0.25 was allowed and predicting no change gives 0.44. That supports a large change's direction, and not its size. The other quantities are unchecked. No measured shift was compared for Lu. No measured shift was compared for Sn.", "limits": "There is no silicon channel, gate metal or fixed charge, and the layer was put at the interface by hand. The potentials have no explicit long-range electrostatics. PET-MAD's energies favour large dipoles more than r²SCAN's do, so it probably exaggerates differences between layers. The slab's free faces can set its gap. The melt's height is fixed by an assumed volume for each oxide, which the added thickness mostly repeats.", "note": "This is one small glass. Its step scatters from glass to glass by 0.6 to 1.2 V, depending on the layer, so only the mean of many is a prediction. A state's shares are as the DFT code divides it among the atoms, and another division would give other shares.", "zero_of_the_shifts": "The blank only adds HfO₂ to HfO₂, which should shift nothing, yet its vacuum step lies 0.26 ± 0.05 V from that of the stack with no layer, for an unknown cause. So the zero of these shifts is unsure by about that much, and those from the blank were mostly more negative than the measured ones. This layer's mean shift is negative from the blank and positive from the stack with no layer, so the calculation doesn't show which way it moves a threshold.", "threshold_shift_of_all_cells_V": {"mean": -0.09, "standard_error": 0.071, "cells": 122, "mean_from_the_stack_with_no_layer": 0.162}, "r2SCAN": {"vacuum_step_hafnia_less_silica_eV": -1.899, "slab_gap_eV": 2.654, "highest_filled_state_shares": {"O": 0.93, "Si": 0.01, "Hf": 0.05, "Sn": 0.0, "Lu": 0.01}, "lowest_empty_state_shares": {"O": 0.57, "Si": 0.02, "Hf": 0.07, "Sn": 0.33, "Lu": 0.01}, "threshold_shift_V": 0.306, "largest_force_left_eV_per_angstrom": 0.114, "dopants": {"Lu": {"effective_coordination_number": 5.33, "oxygen_bond_angstrom": 2.22, "share_of_its_oxygens_on_Si": 0.6, "share_of_its_oxygens_on_Hf": 0.3}, "Sn": {"effective_coordination_number": 4.85, "oxygen_bond_angstrom": 2.025, "share_of_its_oxygens_on_Si": 0.39, "share_of_its_oxygens_on_Hf": 0.48}}, "Si_O_Si_bridges": 41, "oxygens_on_one_Si": 14, "O_O_bonds": 0}, "structure_from_the_learned_potentials": {"cell_angstrom": [10.5, 10.5, 29.0], "elements": "O O O Si O Si O Si O O O Si Si O Si O Si O O Si O O O Si Si O O O Si Si O Si O Si O Si O Si O Si O O Si O Si O O O O Si O O O O O O O O O O Si O Si O Si O O O O O Si O O O O O Hf O Hf Hf Hf Hf O O O O Hf O O Hf O O Hf O O Hf O O Hf O O O Hf O O O O Hf O Hf Hf O O O Hf O Hf O Hf O Hf O O Hf O O O O O O O O O O Hf Hf O Hf O Hf O O Hf O O Sn O Lu O O O O O Sn O O Sn Lu O O Sn O O O Sn O Sn", "tags": "00010110010111000001011011011100011010101001101101001010110000110101000111112111221121212222221222112111212122122211121211122221211211212212211211111111111111111111111", "positions_angstrom": [[5.747, 2.725, 7.666], [1.735, 3.892, 5.698], [0.318, 4.396, 7.844], [6.344, 3.01, 9.142], [6.294, 5.914, 7.526], [4.935, 3.225, 11.748], [0.986, 3.954, 10.272], [0.259, 4.372, 6.217], [9.318, 0.576, 5.436], [8.26, 5.689, 12.53], [5.131, 6.697, 5.431], [0.708, 8.73, 12.129], [0.413, 5.17, 9.328], [0.974, 1.947, 12.151], [8.843, 1.992, 6.096], [10.344, 5.91, 5.814], [7.461, 5.685, 8.628], [9.013, 8.357, 6.076], [1.593, 8.544, 7.8], [6.562, 7.708, 10.756], [6.5, 4.325, 5.476], [5.798, 8.865, 9.822], [10.392, 10.076, 12.626], [5.953, 2.95, 6.077], [1.721, 8.013, 9.349], [5.717, 7.327, 12.045], [3.918, 0.04, 8.663], [9.668, 5.802, 10.244], [9.088, 6.679, 11.572], [4.373, 8.957, 9.02], [9.634, 3.344, 5.606], [9.035, 6.769, 6.278], [1.346, 0.962, 8.468], [0.456, 3.428, 11.696], [4.875, 1.589, 11.856], [6.416, 5.857, 5.897], [0.81, 8.751, 10.48], [2.049, 9.017, 6.318], [7.222, 1.828, 9.824], [10.226, 0.905, 8.499], [6.775, 6.351, 9.892], [4.352, 7.884, 7.769], [3.193, 3.701, 6.426], [1.451, 6.412, 9.226], [0.693, 6.43, 17.123], [0.735, 9.336, 5.46], [3.199, 8.33, 9.936], [6.164, 3.825, 12.655], [9.304, 1.963, 7.665], [8.496, 1.785, 10.826], [8.743, 6.346, 7.851], [9.842, 10.011, 7.772], [0.807, 4.413, 12.952], [4.4, 3.028, 5.513], [8.159, 7.978, 11.095], [3.531, 5.275, 6.907], [5.179, 3.503, 10.15], [3.512, 3.823, 12.233], [7.236, 1.981, 5.761], [2.794, 10.474, 6.425], [9.833, 9.723, 6.172], [7.792, 6.409, 5.323], [0.382, 0.966, 13.292], [9.296, 3.143, 11.515], [3.943, 6.858, 6.533], [9.686, 1.018, 10.035], [7.516, 4.09, 8.946], [2.09, 8.739, 12.997], [2.828, 7.73, 5.72], [3.059, 2.506, 7.548], [2.815, 0.906, 7.778], [7.854, 1.318, 12.231], [0.832, 2.044, 17.49], [3.896, 2.491, 17.876], [1.923, 9.74, 16.381], [3.96, 7.846, 17.89], [0.451, 5.493, 23.247], [5.587, 5.41, 19.75], [7.363, 1.464, 19.514], [0.582, 1.464, 19.546], [2.202, 8.157, 22.142], [7.45, 5.493, 23.247], [4.412, 0.586, 14.534], [2.258, 0.222, 19.812], [7.451, 6.746, 21.663], [7.765, 4.64, 15.044], [9.2, 8.156, 22.145], [5.722, 0.2, 19.859], [7.448, 4.022, 21.859], [5.697, 2.906, 22.149], [0.449, 9.272, 21.859], [9.198, 4.345, 23.674], [7.451, 0.241, 23.253], [7.448, 1.495, 21.671], [9.842, 1.621, 14.399], [0.45, 0.24, 23.253], [5.704, 9.594, 23.674], [2.2, 4.343, 23.677], [2.298, 9.237, 18.427], [4.079, 10.363, 18.055], [7.453, 9.274, 21.856], [9.001, 7.77, 19.923], [7.298, 6.546, 19.574], [9.619, 6.774, 16.731], [5.695, 1.538, 23.626], [5.699, 7.916, 19.924], [2.198, 6.786, 23.615], [3.972, 6.616, 19.545], [5.7, 6.788, 23.617], [3.949, 5.493, 23.245], [7.733, 5.941, 16.443], [3.946, 4.02, 21.857], [9.198, 9.592, 23.677], [9.201, 1.536, 23.626], [9.358, 8.682, 18.186], [7.408, 7.795, 17.838], [5.571, 4.069, 18.059], [2.197, 1.533, 23.628], [7.541, 9.212, 15.26], [5.697, 4.348, 23.671], [3.996, 1.329, 19.557], [5.652, 2.755, 19.984], [2.242, 3.462, 15.529], [2.198, 2.903, 22.152], [0.45, 6.745, 21.662], [3.95, 6.746, 21.662], [2.202, 9.591, 23.672], [7.614, 4.984, 18.288], [9.202, 6.786, 23.619], [9.349, 9.724, 16.128], [2.513, 7.973, 20.027], [0.45, 1.493, 21.67], [0.823, 7.769, 18.071], [0.212, 10.236, 18.421], [9.198, 2.905, 22.151], [5.428, 1.665, 16.132], [3.947, 1.494, 21.67], [5.703, 8.157, 22.143], [9.223, 2.263, 19.906], [3.952, 0.24, 23.252], [3.954, 9.273, 21.859], [2.121, 2.783, 19.833], [5.879, 9.354, 18.366], [0.45, 4.02, 21.86], [4.295, 8.31, 15.138], [2.201, 3.642, 17.53], [3.545, 5.11, 18.134], [8.131, 3.22, 13.577], [10.331, 7.386, 12.394], [1.887, 6.49, 16.003], [6.946, 9.575, 13.486], [5.68, 5.94, 16.89], [7.208, 7.311, 15.029], [6.039, 0.726, 13.121], [7.915, 10.173, 18.733], [1.572, 0.654, 14.387], [2.612, 4.418, 13.882], [6.289, 5.942, 13.452], [0.745, 4.98, 17.84], [4.088, 5.644, 14.372], [2.976, 9.629, 14.584], [5.236, 3.563, 16.103], [6.814, 1.771, 14.661], [6.288, 10.083, 16.492], [0.37, 0.585, 16.144], [6.651, 2.165, 17.739], [3.93, 6.65, 16.143]]}, "structure_after_r2SCAN": {"cell_angstrom": [10.5, 10.5, 29.0], "elements": "O O O Si O Si O Si O O O Si Si O Si O Si O O Si O O O Si Si O O O Si Si O Si O Si O Si O Si O Si O O Si O Si O O O O Si O O O O O O O O O O Si O Si O Si O O O O O Si O O O O O Hf O Hf Hf Hf Hf O O O O Hf O O Hf O O Hf O O Hf O O Hf O O O Hf O O O O Hf O Hf Hf O O O Hf O Hf O Hf O Hf O O Hf O O O O O O O O O O Hf Hf O Hf O Hf O O Hf O O Sn O Lu O O O O O Sn O O Sn Lu O O Sn O O O Sn O Sn", "tags": "00010110010111000001011011011100011010101001101101001010110000110101000111112111221121212222221222112111212122122211121211122221211211212212211211111111111111111111111", "positions_angstrom": [[5.747, 2.725, 7.666], [1.735, 3.892, 5.698], [0.318, 4.396, 7.844], [6.339, 3.013, 9.126], [6.294, 5.914, 7.526], [4.84, 3.002, 11.656], [0.906, 3.894, 10.265], [0.259, 4.372, 6.217], [9.318, 0.576, 5.436], [8.158, 5.56, 12.405], [5.131, 6.697, 5.431], [0.613, 8.577, 12.027], [0.394, 5.137, 9.321], [0.905, 1.802, 12.04], [8.843, 1.992, 6.096], [10.344, 5.91, 5.814], [7.461, 5.685, 8.628], [9.013, 8.357, 6.076], [1.593, 8.544, 7.8], [6.498, 7.664, 10.754], [6.5, 4.325, 5.476], [5.754, 8.858, 9.859], [10.297, 9.912, 12.531], [5.953, 2.95, 6.077], [1.705, 7.962, 9.319], [5.606, 7.19, 11.981], [3.918, 0.04, 8.663], [9.614, 5.754, 10.181], [9.002, 6.583, 11.513], [4.347, 8.955, 9.021], [9.634, 3.344, 5.606], [9.035, 6.769, 6.278], [1.346, 0.962, 8.468], [0.365, 3.296, 11.65], [4.806, 1.362, 11.644], [6.416, 5.857, 5.897], [0.708, 8.647, 10.397], [2.049, 9.017, 6.318], [7.194, 1.79, 9.748], [10.226, 0.905, 8.499], [6.73, 6.33, 9.868], [4.352, 7.884, 7.769], [3.193, 3.701, 6.426], [1.462, 6.355, 9.231], [0.582, 6.079, 16.88], [0.735, 9.336, 5.46], [3.16, 8.331, 9.929], [6.08, 3.537, 12.584], [9.304, 1.963, 7.665], [8.44, 1.663, 10.758], [8.743, 6.346, 7.851], [9.842, 10.011, 7.772], [0.707, 4.225, 12.942], [4.4, 3.028, 5.513], [8.097, 7.917, 11.097], [3.531, 5.275, 6.907], [5.132, 3.443, 10.11], [3.41, 3.534, 12.178], [7.236, 1.981, 5.761], [2.794, 10.474, 6.425], [9.833, 9.723, 6.172], [7.792, 6.409, 5.323], [0.329, 0.796, 13.159], [9.21, 3.004, 11.49], [3.943, 6.858, 6.533], [9.663, 0.928, 10.015], [7.516, 4.09, 8.946], [2.022, 8.562, 12.833], [2.828, 7.73, 5.72], [3.059, 2.506, 7.548], [2.815, 0.906, 7.778], [7.784, 1.089, 12.108], [0.688, 1.687, 17.294], [3.799, 2.114, 17.641], [1.787, 9.436, 16.18], [3.811, 7.502, 17.677], [0.328, 5.138, 23.011], [5.485, 5.073, 19.563], [7.254, 1.116, 19.283], [0.444, 1.087, 19.329], [2.079, 7.802, 21.906], [7.327, 5.138, 23.011], [4.317, 0.325, 14.329], [2.147, -0.108, 19.593], [7.329, 6.391, 21.427], [7.622, 4.374, 14.879], [9.077, 7.802, 21.909], [5.618, -0.145, 19.633], [7.326, 3.667, 21.623], [5.574, 2.551, 21.913], [0.327, 8.917, 21.623], [9.076, 3.99, 23.438], [7.329, -0.114, 23.017], [7.325, 1.14, 21.435], [9.773, 1.418, 14.271], [0.328, -0.115, 23.017], [5.582, 9.239, 23.438], [2.077, 3.988, 23.44], [2.176, 8.891, 18.223], [3.968, 9.997, 17.844], [7.33, 8.919, 21.62], [8.893, 7.427, 19.698], [7.179, 6.206, 19.359], [9.512, 6.442, 16.49], [5.572, 1.183, 23.389], [5.582, 7.576, 19.69], [2.076, 6.431, 23.378], [3.86, 6.264, 19.329], [5.577, 6.434, 23.38], [3.826, 5.138, 23.009], [7.602, 5.674, 16.256], [3.824, 3.665, 21.62], [9.075, 9.237, 23.441], [9.079, 1.181, 23.389], [9.253, 8.323, 17.964], [7.305, 7.469, 17.628], [5.462, 3.74, 17.864], [2.075, 1.178, 23.391], [7.418, 8.95, 15.023], [5.575, 3.993, 23.435], [3.894, 0.964, 19.323], [5.528, 2.407, 19.755], [2.167, 3.118, 15.423], [2.075, 2.548, 21.916], [0.327, 6.39, 21.425], [3.828, 6.391, 21.425], [2.08, 9.236, 23.436], [7.498, 4.659, 18.068], [9.08, 6.432, 23.383], [9.235, 9.43, 15.908], [2.39, 7.619, 19.801], [0.327, 1.138, 21.434], [0.72, 7.419, 17.82], [0.086, 9.862, 18.26], [9.075, 2.55, 21.914], [5.296, 1.359, 15.956], [3.824, 1.139, 21.433], [5.58, 7.802, 21.906], [9.101, 1.916, 19.687], [3.83, -0.114, 23.016], [3.832, 8.918, 21.622], [1.974, 2.458, 19.544], [5.783, 9.016, 18.142], [0.327, 3.665, 21.623], [4.18, 8.048, 14.959], [2.072, 3.285, 17.421], [3.424, 4.73, 17.999], [8.055, 2.894, 13.531], [10.26, 7.237, 12.347], [1.791, 6.115, 15.767], [6.818, 9.327, 13.26], [5.54, 5.649, 16.743], [7.059, 7.054, 14.856], [5.945, 0.491, 12.915], [7.81, 9.837, 18.506], [1.51, 0.451, 14.244], [2.515, 4.145, 13.824], [6.194, 5.696, 13.269], [0.617, 4.645, 17.62], [4.012, 5.371, 14.202], [2.891, 9.388, 14.417], [5.149, 3.263, 15.908], [6.734, 1.44, 14.519], [6.178, 9.774, 16.283], [0.251, 0.278, 15.929], [6.555, 1.84, 17.529], [3.832, 6.379, 15.936]]}, "run_times": ["melt and quench of 2 cells with the learned potential PET-MAD, 64 runs (167 atoms): 2,305 to 6,877 s each on 4 vCPUs (AMD EPYC, Intel Xeon).", "r²SCAN relaxation, 128 runs (167 atoms): 154 to 1,148 s each on 16 vCPUs (AMD EPYC, Intel Xeon).", "HSE06 single point, 4 runs (167 atoms): 559 to 958 s each on 16 vCPUs (AMD EPYC, Intel Xeon)."]}